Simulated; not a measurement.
{"formula": "SrGdAuSe3", "space_group": "Cmcm", "property": "Mössbauer parameters", "of": {"nucleus": "155Gd"}, "method": {"name": "r²SCAN+rVV10", "program": "dft", "known_error": "In our tests its isomer shifts missed 17 measured ones by 0.02 mm/s on average, of a range of 0.7."}, "notes": ["The parameters are for atoms at rest. Velocities are for the γ ray of 86.5 keV. The coupling is eQVzz, for the ground level's tabulated quadrupole moment Q of +1270 mb (Stone, IAEA, INDC(NDS)-0833, 2021).", "The isomer shift is against a source in SmPd₃, from the density at the nucleus by a straight line that is fitted to the measured shifts of 17 sites. Thirteen of those sites are in closely related silicides, and none is in an oxide. In our tests on three metals, Vzz was 0.4 to 1.6 times the measured one.", "Spin–orbit coupling is left out, which can move the gradients at and beside Gd and Au. In our tests it moved some heavy elements' by next to nothing, and Bi's in Bi₂Se₃ by over half.", "The gradients are those of the magnetic state, whose order, uneven filling of the orbitals or slight distortion can give a site a gradient or an asymmetry that the structure's symmetry forbids.", "The remaining notes are on the crystal's structure and ground state.", "The gap in r²SCAN+rVV10 is typically 20 to 30% too narrow, by our tests.", "r²SCAN+rVV10 can choose the wrong magnetic order, or give one to a crystal that really has none."], "caution": "The crystal's structure or ground state is in some doubt; see the notes after the results.", "values": {"sites": {"Gd": {"isomer_shift_mm_per_s": 0.59, "quadrupole_coupling_mm_per_s": 2.19, "Vzz_1e21_V_per_m2": 4.97, "asymmetry": 0.41, "Vzz_axis": "at 63° to its shortest bond (to Se)"}}}, "structure": {"cell": {"a": 4.142, "b": 13.745, "c": 10.665}, "sites": [["Sr", "4c", 0, 0.243, 0.25], ["Gd", "4a", 0, 0, 0], ["Au", "4c", 0, 0.5322, 0.25], ["Se", "4c", 0, 0.9105, 0.25], ["Se", "8f", 0, 0.3558, 0.5557]], "relaxed_in": "r²SCAN+rVV10", "starting_structure": "a calculated one from the Alexandria database"}, "ground_state": {"method": "r²SCAN+rVV10", "program": "dft", "energy_above_hull_meV_per_atom": 36, "magnetic_order": "antiferromagnetic", "kind_of_order_is_decided_in_this_method": false}, "notes_on_the_results": {"notes": ["No hyperfine field is given, since in our tests at Eu and Gd its contact part was 3 to 8 times the whole measured field.", "The remaining notes are on the crystal's structure and ground state.", "The magnetic order is undecided, since the lowest states are too close to rank with confidence.", "The gap depends on the order: in r²SCAN+rVV10 and on the same k-points, another state, with a net moment of 7.0 μB per formula unit, has a gap that is 0.15 eV narrower."]}, "run_times": {"this_property": ["r²SCAN+rVV10 single point with electric field gradients (12 atoms, 144 k-points, spin-polarised): 56 s on 16 vCPUs (Intel Xeon)."]}}